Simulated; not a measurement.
{"series": "Responses to fields and strains: Fluorite oxides with 2 Gd on cation sites and 1 anion vacancy, in a cell of 32 formula units, as a (111) film at -1% strain", "what_changes": "the host", "about": "These values are gathered from the members' own records, and the series may have further members that aren't given here. A pair of members is compared in the methods that have both. The methods disagree on it if two put it in opposite orders, each by more than any stated margin, and it's otherwise too close to tell if one is within that margin. Signs are counted likewise. A percentage is null where the mean size is within the margin. Agreement between methods doesn't show that they're right.", "quantities": [{"quantity": "the polar phase's static permittivity normal to the film", "methods_and_checks": ["DFT, for one domain at 0 K, from structures that the learned potential PET-MAD proposed. Each functional has its own relaxations. Against measurements, the static permittivity of stress-free cells in r²SCAN+rVV10 had errors of −31 to +145% (8 values) in HfO2 and its alloys and −11 to +27% (6 values) in ZrO2 and its alloys."], "members": [{"member": "Hf0.5Zr0.5O2", "r²SCAN+rVV10": 22.8, "r²SCAN": 23.5, "PBEsol": 24.1, "LDA": 22.8}, {"member": "HfO2", "r²SCAN+rVV10": 21.1, "r²SCAN": 21.8, "PBEsol": 22.4, "LDA": 21.3}, {"member": "ZrO2", "note": "In LDA the polar cell lies 28% of the way from the pure phase to the tetragonal phase, so its piezoelectric constants can be far from an undistorted one's.", "r²SCAN+rVV10": 25.8, "r²SCAN": 26.4, "PBEsol": 26.9, "LDA": 34.8}], "agreement": {"margin": 0.3, "all methods": {"on_each_member's_sign": {"agree": 3, "disagree": 0}, "on_each_pair's_order": {"agree": 3, "disagree": 0}}, "r²SCAN against r²SCAN+rVV10": {"on_each_member's_sign": {"agree": 3, "disagree": 0}, "on_each_pair's_order": {"agree": 3, "disagree": 0}, "mean_difference": 0.667, "mean_absolute_difference_as_percent_of_the_mean_size": 2.9, "mean_absolute_difference_in_changes_between_members_as_percent_of_their_mean_size": 2.1}, "PBEsol against r²SCAN+rVV10": {"on_each_member's_sign": {"agree": 3, "disagree": 0}, "on_each_pair's_order": {"agree": 3, "disagree": 0}, "mean_difference": 1.23, "mean_absolute_difference_as_percent_of_the_mean_size": 5.3, "mean_absolute_difference_in_changes_between_members_as_percent_of_their_mean_size": 4.3}, "LDA against r²SCAN+rVV10": {"on_each_member's_sign": {"agree": 3, "disagree": 0}, "on_each_pair's_order": {"agree": 3, "disagree": 0}, "mean_difference": 3.07, "mean_absolute_difference_as_percent_of_the_mean_size": 13.2, "mean_absolute_difference_in_changes_between_members_as_percent_of_their_mean_size": 191.5}}}, {"quantity": "the polar phase's e33, in C/m²", "methods_and_checks": ["DFT, for one domain at 0 K, from structures that the learned potential PET-MAD proposed. Each functional has its own relaxations. Signs are for an axis along the polarisation, as counted from the fluorite structure. This quantity wasn't checked against measurements in HfO2 or ZrO2."], "members": [{"member": "Hf0.5Zr0.5O2", "r²SCAN+rVV10": -1.63, "r²SCAN": -1.39, "PBEsol": -1.5, "LDA": -1.76}, {"member": "HfO2", "r²SCAN+rVV10": -1.5, "r²SCAN": -1.31, "PBEsol": -1.4, "LDA": -1.59}, {"member": "ZrO2", "note": "In LDA the polar cell lies 28% of the way from the pure phase to the tetragonal phase, so its piezoelectric constants can be far from an undistorted one's.", "r²SCAN+rVV10": -1.35, "r²SCAN": -1.07, "PBEsol": -1.23, "LDA": 0.66}], "agreement": {"margin": 0.015, "all methods": {"on_each_member's_sign": {"agree": 2, "disagree": 1}, "on_each_pair's_order": {"agree": 3, "disagree": 0}}, "r²SCAN against r²SCAN+rVV10": {"on_each_member's_sign": {"agree": 3, "disagree": 0}, "on_each_pair's_order": {"agree": 3, "disagree": 0}, "mean_difference": 0.237, "mean_absolute_difference_as_percent_of_the_mean_size": 15.8, "mean_absolute_difference_in_changes_between_members_as_percent_of_their_mean_size": 32.1}, "PBEsol against r²SCAN+rVV10": {"on_each_member's_sign": {"agree": 3, "disagree": 0}, "on_each_pair's_order": {"agree": 3, "disagree": 0}, "mean_difference": 0.117, "mean_absolute_difference_as_percent_of_the_mean_size": 7.8, "mean_absolute_difference_in_changes_between_members_as_percent_of_their_mean_size": 10.7}, "LDA against r²SCAN+rVV10": {"on_each_member's_sign": {"agree": 2, "disagree": 1}, "on_each_pair's_order": {"agree": 3, "disagree": 0}, "mean_difference": 0.597, "mean_absolute_difference_as_percent_of_the_mean_size": 49.8, "mean_absolute_difference_in_changes_between_members_as_percent_of_their_mean_size": 764.3}}}, {"quantity": "the polar phase's d33 with its plane clamped, in pm/V", "methods_and_checks": ["DFT, for one domain at 0 K, from structures that the learned potential PET-MAD proposed. Each functional has its own relaxations. Signs are for an axis along the polarisation, as counted from the fluorite structure. This quantity wasn't checked against measurements in HfO2 or ZrO2."], "members": [{"member": "Hf0.5Zr0.5O2", "r²SCAN+rVV10": -3.04, "r²SCAN": -3.16, "PBEsol": -2.82, "LDA": -2.52}, {"member": "HfO2", "r²SCAN+rVV10": -2.63, "r²SCAN": -2.83, "PBEsol": -2.52, "LDA": -2.17}, {"member": "ZrO2", "note": "In LDA the polar cell lies 28% of the way from the pure phase to the tetragonal phase, so its piezoelectric constants can be far from an undistorted one's.", "r²SCAN+rVV10": -2.07, "r²SCAN": -2.11, "PBEsol": -1.83, "LDA": 1.01}], "agreement": {"margin": 0.05, "all methods": {"on_each_member's_sign": {"agree": 2, "disagree": 1}, "on_each_pair's_order": {"agree": 3, "disagree": 0}}, "r²SCAN against r²SCAN+rVV10": {"on_each_member's_sign": {"agree": 3, "disagree": 0}, "on_each_pair's_order": {"agree": 3, "disagree": 0}, "mean_difference": -0.12, "mean_absolute_difference_as_percent_of_the_mean_size": 4.7, "mean_absolute_difference_in_changes_between_members_as_percent_of_their_mean_size": 16.5}, "PBEsol against r²SCAN+rVV10": {"on_each_member's_sign": {"agree": 3, "disagree": 0}, "on_each_pair's_order": {"agree": 3, "disagree": 0}, "mean_difference": 0.19, "mean_absolute_difference_as_percent_of_the_mean_size": 7.4, "mean_absolute_difference_in_changes_between_members_as_percent_of_their_mean_size": 13.4}, "LDA against r²SCAN+rVV10": {"on_each_member's_sign": {"agree": 2, "disagree": 1}, "on_each_pair's_order": {"agree": 3, "disagree": 0}, "mean_difference": 1.35, "mean_absolute_difference_as_percent_of_the_mean_size": 52.5, "mean_absolute_difference_in_changes_between_members_as_percent_of_their_mean_size": 270.1}}}, {"quantity": "the tetragonal phase's static permittivity normal to the film, with its fourfold axis at about 55° to the film's normal", "methods_and_checks": ["DFT, for one domain at 0 K, from structures that the learned potential PET-MAD proposed. Each functional has its own relaxations. Against measurements, the static permittivity of stress-free cells in r²SCAN+rVV10 had errors of −31 to +145% (8 values) in HfO2 and its alloys and −11 to +27% (6 values) in ZrO2 and its alloys."], "members": [{"member": "Hf0.5Zr0.5O2", "note": "In r²SCAN+rVV10, r²SCAN and PBEsol the tetragonal cell has distorted with the cell's own period, and only 65 to 72% of the Hf and Zr that could have eight bonds keep them. That can halve its permittivity. The other methods are in a less distorted form.", "r²SCAN+rVV10": 48.3, "r²SCAN": 85.0, "PBEsol": 52.6, "LDA": 49.9}, {"member": "HfO2", "note": "In every method the tetragonal cell has distorted with the cell's own period, and only 34 to 38% of the Hf and Zr that could have eight bonds keep them. That can halve its permittivity.", "r²SCAN+rVV10": 28.2, "r²SCAN": 28.2, "PBEsol": 30.1, "LDA": 31.4}, {"member": "ZrO2", "r²SCAN+rVV10": 49.1, "r²SCAN": 62.6, "PBEsol": 51.3, "LDA": 37.8}], "agreement": {"margin": 0.5, "all methods": {"on_each_member's_sign": {"agree": 3, "disagree": 0}, "on_each_pair's_order": {"agree": 2, "disagree": 1}}, "r²SCAN against r²SCAN+rVV10": {"on_each_member's_sign": {"agree": 3, "disagree": 0}, "on_each_pair's_order": {"agree": 2, "disagree": 1}, "mean_difference": 16.7, "mean_absolute_difference_as_percent_of_the_mean_size": 40.0, "mean_absolute_difference_in_changes_between_members_as_percent_of_their_mean_size": 175.6}, "PBEsol against r²SCAN+rVV10": {"on_each_member's_sign": {"agree": 3, "disagree": 0}, "on_each_pair's_order": {"agree": 2, "disagree": 1}, "mean_difference": 2.8, "mean_absolute_difference_as_percent_of_the_mean_size": 6.7, "mean_absolute_difference_in_changes_between_members_as_percent_of_their_mean_size": 11.5}, "LDA against r²SCAN+rVV10": {"on_each_member's_sign": {"agree": 3, "disagree": 0}, "on_each_pair's_order": {"agree": 2, "disagree": 1}, "mean_difference": -2.17, "mean_absolute_difference_as_percent_of_the_mean_size": 12.8, "mean_absolute_difference_in_changes_between_members_as_percent_of_their_mean_size": 69.4}}}]}